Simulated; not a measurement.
{"formula": "Tl4Ta2S11", "space_group": "P-1", "property": "relaxed structure and ground state", "method": {"name": "PBEsol", "program": "dft", "in_general": "The crystal is relaxed with density functional theory in a plane-wave PAW code, using PBEsol, a GGA functional, with spin. DFT starts from a learned potential's guess (PET-MAD or PET-OMat) where that lies near the starting structure, and from the starting structure too where the guess goes far. A few collinear magnetic orders are tried wherever a moment survives, and the relaxation keeps the starting symmetry unless such an order lowers it. All this is at 0 K, for perfectly ordered crystals, without zero-point energy, spin–orbit coupling, a Hubbard U or long-range dispersion forces.", "caveats": ["Spin–orbit coupling, which is left out, may narrow this gap. In our tests on 202 insulators with thallium, pooled over methods from PBE and r²SCAN to hybrids and G₀W₀, it took 0.15 eV off the gap in the median, and up to 1.0."]}, "structure": {"cell": {"a": 7.673, "b": 8.829, "c": 13.176, "alpha": 73.12, "beta": 88.88, "gamma": 85.9}, "sites": [["Tl", "2i", 0.0072, 0.2735, 0.3856], ["Tl", "2i", 0.257, 0.5876, 0.9171], ["Tl", "2i", 0.2852, 0.0236, 0.9292], ["Tl", "2i", 0.4398, 0.2411, 0.5182], ["Ta", "2i", 0.1672, 0.8869, 0.3112], ["Ta", "2i", 0.3811, 0.6325, 0.1989], ["S", "2i", 0.0296, 0.3212, 0.6164], ["S", "2i", 0.0909, 0.9307, 0.7502], ["S", "2i", 0.1007, 0.5639, 0.152], ["S", "2i", 0.1097, 0.8068, 0.1323], ["S", "2i", 0.1419, 0.135, 0.1691], ["S", "2i", 0.2293, 0.958, 0.46], ["S", "2i", 0.2326, 0.5972, 0.3897], ["S", "2i", 0.3845, 0.5181, 0.6845], ["S", "2i", 0.4528, 0.3475, 0.2546], ["S", "2i", 0.4719, 0.8642, 0.2508], ["S", "2i", 0.481, 0.2943, 0.9639]], "relaxed_in": "PBEsol", "starting_structure": "a measured one from the Crystallography Open Database", "before_relaxation": {"space_group": "P-1", "cell": {"a": 7.837, "b": 8.902, "c": 13.176, "alpha": 72.69, "beta": 88.74, "gamma": 85.67}, "sites": [["Tl", "2i", 0.0016, 0.2809, 0.382], ["Tl", "2i", 0.249, 0.5836, 0.9148], ["Tl", "2i", 0.2805, 0.0342, 0.9317], ["Tl", "2i", 0.4362, 0.2377, 0.5264], ["Ta", "2i", 0.1626, 0.8912, 0.3095], ["Ta", "2i", 0.3792, 0.6347, 0.1955], ["S", "2i", 0.027, 0.3195, 0.6167], ["S", "2i", 0.0966, 0.9327, 0.7501], ["S", "2i", 0.104, 0.5601, 0.1519], ["S", "2i", 0.107, 0.8018, 0.13], ["S", "2i", 0.1286, 0.1423, 0.1677], ["S", "2i", 0.2274, 0.9607, 0.4554], ["S", "2i", 0.2299, 0.5995, 0.3903], ["S", "2i", 0.3858, 0.5087, 0.6865], ["S", "2i", 0.4588, 0.3504, 0.2578], ["S", "2i", 0.4595, 0.8722, 0.243], ["S", "2i", 0.4888, 0.2976, 0.967]]}}, "values": {"volume_Å3_per_atom": 25.06, "density_g_per_cm3": 5.97, "formation_energy_eV_per_atom": -0.569, "band_gap_eV": 1.29, "least_direct_gap_eV": 1.34, "magnetic_order": "none"}, "measured": ["Measured at an unlisted temperature: a = 7.837 Å, b = 8.902 Å, c = 13.176 Å, α = 72.69°, β = 88.74° and γ = 85.67° (Teske and Bensch, Zeitschrift für anorganische und allgemeine Chemie 627, 385, 2001; COD 1535383). The relaxed volume is 2.6% smaller. In the measured cell, the relaxed fractional coordinates put every atom within 0.15 Å of its measured place."], "notes_on_the_results": {"notes": ["Relaxed Tl₄Ta₂S₁₁: space group P-1, 34 atoms in the primitive cell, 25.06 Å³ per atom, 5.97 g/cm³", "Neighbours: Tl1 has 9 S at 3.02 to 3.56 Å and 1 Tl at 3.74 Å [2 more S at 3.81 to 3.86 Å]. Tl2 has 7 S at 2.92 to 3.41 Å [1 more S at 3.76 Å]. Tl3 has 6 S at 2.97 to 3.29 Å and 1 Tl at 3.76 Å [1 more S at 3.70 Å]. Tl4 has 9 S at 2.95 to 3.73 Å, 1 Ta at 3.71 Å and 1 Tl at 3.74 Å [1 more S at 4.46 Å]. Ta1 and Ta2 have 7 S at 2.29 to 2.70 Å [distorted TaS₇ pentagonal bipyramid]. S1, S2, S3 and S8 have 1 S at 2.08 to 2.10 Å, 1 Ta at 2.41 to 2.45 Å (S–S–Ta 64 to 67°) and 3 Tl at 3.02 to 3.56 Å. S4 has 1 S at 2.09 Å, 2 Ta at 2.51 and 2.70 Å and 2 Tl at 3.14 and 3.29 Å. S5 has 1 S at 2.09 Å, 1 Ta at 2.43 Å (S–S–Ta 65°) and 1 Tl at 3.53 Å. S6 and S11 have 1 Ta at 2.29 to 2.31 Å and 4 Tl at 2.92 to 3.34 Å. S7 has 1 S at 2.08 Å, 2 Ta at 2.48 and 2.68 Å and 3 Tl (1 at 3.39, 1 at 3.40 and 1 at 3.46 Å). S9 has 1 S at 2.10 Å, 1 Ta at 2.43 Å (S–S–Ta 65°) and 2 Tl at 3.11 and 3.32 Å. S10 has 2 Ta at 2.47 and 2.48 Å (85° apart) and 2 Tl at 2.97 and 2.99 Å. The shortest Ta–Ta distance is 3.35 Å.", "Formation energy: −0.569 eV per atom, from hcp Tl (space group P6_3/mmc), bcc Ta (space group Im-3m) and orthorhombic S₈ (space group Fddd).", "Magnetism: no moments survive from a start with parallel spins.", "Band gap (PBEsol): 1.29 eV, indirect, from a point near k = (−0.15, 0.25, 0.09) to a point near k = (−0.23, 0.43, 0.51). At their nearest, the two edges' k-points lie 0.23 Å⁻¹ apart. The least direct gap is 1.34 eV, at a point near k = (−0.17, 0.37, 0.39). Spin–orbit coupling, which is left out, may narrow this gap. In our tests on 202 insulators with thallium, pooled over methods from PBE and r²SCAN to hybrids and G₀W₀, it took 0.15 eV off the gap in the median, and up to 1.0. Here k is in the reciprocal axes of the conventional cell."]}, "run_times": {"this_calculation": ["The learned potential PET-MAD, first guess at the structure, which DFT may not use (34 atoms): 15 s on 4 vCPUs (Intel Xeon).", "PBEsol single point (34 atoms, 18 k-points, spin-polarised): 23 s on 16 vCPUs (Intel Xeon).", "PBEsol relaxation, 2 runs (34 atoms): 26 s (60 k-points, 2 steps) and 33 s (18 k-points, 11 steps) on 16 vCPUs (AMD EPYC).", "PBEsol single point with band energies, 3 runs (34 atoms, 18 k-points): from 15 s (bands at 45 k-points) to 51 s (bands at 84 k-points) on 16 vCPUs, summing to 1.8 min.", "Together these used 52 vCPU-minutes."]}}